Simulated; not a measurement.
{"formula": "RhNpRuO6", "space_group": "P-31c", "property": "relaxed structure and formation energy", "method": {"name": "r²SCAN+U (U = 1 eV on Np)", "program": "dft", "known_error": "On 18 oxides and halides of Np and Pu in our tests, each left out of the fit of its elements' energies, it missed measured formation enthalpies by 0.04 eV per atom on average, but, partly against estimated enthalpies, it put some halides 0.05 to 0.27 too low."}, "notes": ["A learned potential took the relaxation's first steps, and DFT finished it. No distortion of lower symmetry was looked for, except any that an order of spins or orbitals brings, so the crystal may be unstable against one.", "The hull is built from a list of measured and predicted phases of these elements, in the same method. Most of those were relaxed by a learned potential and then loosely by DFT, which in a few left the potential's cell as it was.", "The energies of the metals with a U, and of O₂, F₂ and Cl₂, each have a shift that is fitted to measured formation enthalpies.", "Through its 6 O, Rh shares edges with 3 Np, and corners with 6 Ru. Through its 6 O, Np shares edges with 3 Rh, and corners with 6 Ru. Through its 6 O, Ru shares corners with 6 Rh and 6 Np.", "The formation energy is relative to fcc Rh, Np's fitted energy, hcp Ru and O₂'s fitted energy.", "Our list of phases has no other structure of this formula, so none was compared.", "The moments on neptunium are the spins alone, without the orbital moment, which opposes the spin and is usually as large or larger. The real moments on neptunium, and their order, may be quite different, or they may vanish.", "Neptunium has no stable isotope, so this crystal is radioactive.", "The calculation leaves out spin–orbit coupling, which is strong on Ru, and can change or remove the moments, and with them the order and any gap.", "r²SCAN+U can choose the wrong magnetic order, or give one to a crystal that really has none."], "caution": "Some of these results are doubtful; see the notes after them.", "structure": {"cell": {"a": 5.138, "c": 8.995}, "sites": [["Rh", "2c", "1/3", "2/3", 0.25], ["Np", "2d", "2/3", "1/3", 0.25], ["Ru", "2b", 0, 0, 0], ["O", "12i", 0.009, 0.331, 0.1242]], "relaxed_in": "r²SCAN+U (U = 1 eV on Np)", "before_relaxation": {"source": "a calculated one from the Alexandria database", "space_group": "P-31c", "cell": {"a": 5.167, "c": 9.153}, "sites": [["Rh", "2c", "1/3", "2/3", 0.25], ["Np", "2d", "2/3", "1/3", 0.25], ["Ru", "2b", 0, 0, 0], ["O", "12i", 0.0048, 0.3279, 0.1242]]}}, "values": {"formation_energy_eV_per_atom": -1.875, "energy_above_hull_meV_per_atom": 148, "band_gap_eV": 0.23, "gap_is_direct": false, "least_direct_gap_eV": 0.38, "density_g_per_cm3": 8.67, "volume_Å3_per_atom": 11.42, "magnetic_order": "ferrimagnetic", "kind_of_order_is_decided_in_this_method": true, "net_moment_μB_per_formula_unit": 0.0, "dimensions_of_bonding": 3, "is_polar": false, "nearest_neighbours_Å": {"Ru–O": 2.02, "Rh–O": 2.04, "Np–O": 2.1}, "neighbours": {"Rh": "6 O at 2.04 Å [RhO₆ octahedron, angles 86 to 92°]", "Np": "6 O at 2.10 Å [NpO₆ octahedron, angles 86 to 94°]", "Ru": "6 O at 2.02 Å [RuO₆ octahedron]", "O": "1 Ru at 2.02 Å, 1 Rh at 2.04 Å and 1 Np at 2.10 Å"}, "shortest_distances_of_other_pairs_Å": {"Rh–Np": 2.97, "Rh–Ru": 3.72, "Np–Ru": 3.72}, "lowest_mixture_of_other_formulas": [{"formula": "RhRuO4", "space_group": "Cmmm", "share_of_atoms": 0.667, "formation_energy_eV_per_atom": -1.203, "structure_is_from": "OQMD"}, {"formula": "NpO2", "space_group": "Fm-3m", "share_of_atoms": 0.333, "formation_energy_eV_per_atom": -3.662, "structure_is_from": "the Materials Project"}], "energy_above_that_mixture_meV_per_atom": 148}, "notes_on_the_results": {"notes": ["Occupations of the f shells' natural orbitals, out of 1 for each spin, with U = 1 eV on Np: Np, majority 1.00, 0.42 × 2, 0.36, 0.16, 0.12 × 2 and minority 0.24 × 3, 0.14, 0.12 × 2, 0.01. These 5f orbitals are found without spin–orbit coupling, which would mix them, so the real states are combinations of them.", "The electrons with a U may settle in several states, and this is the lowest that a search found in this cell.", "The band gap is indirect, from M to a point near k = (0.33, 0.33, 0.24). Both edges of the gap belong to the spin of the positive moments. The least direct gap within one spin lies at M. Here k is in the reciprocal axes of the conventional cell.", "Its bands and formation energy have no values with spin–orbit coupling, since the further runs for that didn't find the crystal's magnetic state again. In r²SCAN+U their gaps are 0.29 eV with it and 0.29 eV without it, on their own k-mesh.", "The crystal has moments on Ru, which has no U, and in our tests on such compounds so narrow a gap in r²SCAN+U was typically a seventh of HSE06's."]}, "run_times": {"relaxation_and_ground_state": ["The learned potential PET-OMat, first guess at the structure, which DFT may not use (18 atoms): 6 s on 4 vCPUs (AMD EPYC).", "r²SCAN+U single point, 8 runs (18 atoms): from 41 s (144 k-points, light settings) to 5.9 min (48 k-points, spin-polarised) on 4 vCPUs (Intel Xeon), summing to 19 min.", "r²SCAN+U single point, 24 runs (spin-polarised): from 32 s (18 atoms, 144 k-points, light settings) to 5.5 min (18 atoms, 600 k-points) on 16 vCPUs, summing to 38 min.", "r²SCAN+U search for the lowest filling of the orbitals, 5 runs (18 atoms, 18 k-points, spin-polarised, light settings): 53 s to 10 min each on 4 vCPUs (Intel Xeon), summing to 31 min.", "r²SCAN+U relaxation, 10 runs (spin-polarised): from 56 s (18 atoms, 144 k-points, 2 steps) to 12 min (18 atoms, 320 k-points, 6 steps) on 16 vCPUs (Intel Xeon), summing to 55 min.", "r²SCAN+U relaxation (18 atoms, 600 k-points, spin-polarised, 4 steps): 11 min on 32 vCPUs (Intel Xeon).", "r²SCAN+U single point with band energies, 4 runs (18 atoms, 600 k-points, spin-polarised): from 78 s (bands at 75 k-points) to 1.8 min (bands at 12 k-points) on 16 vCPUs (Intel Xeon), summing to 6.0 min.", "r²SCAN+U single point with band energies (18 atoms, 75 k-points, bands at 17 k-points, spin-polarised): 73 s on 4 vCPUs (Intel Xeon).", "r²SCAN+U+SOC single point with band energies, 2 runs (18 atoms, 75 k-points): 2.9 min (bands at 17 k-points) and 8.9 min (with a search for the band edges over many further k-points) on 16 vCPUs (Intel Xeon).", "Together these used 39 vCPU-hours."]}}